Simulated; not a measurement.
{"formula": "YRhIn5", "space_group": "P4/mmm", "property": "optical response and colour of a metal", "method": {"name": "r²SCAN", "program": "dft", "known_error": "In our tests on 21 metals, its reflectance near 633 nm missed the measured one by 4 percentage points in the median, but by 19 to 28 in copper, TiN and AuAl₂, and in an earlier test by 38 in VN."}, "notes": ["The spectrum is that of independent particles, without local fields or spin–orbit coupling. The free electrons' damping isn't calculated, but taken as 0.1 eV. The transitions between bands are smeared by 0.1 eV, and their lifetimes, which would smooth peaks and dips, are left out.", "A reflectance is a flat surface's at normal incidence, and the colour is that of its mirror reflection in daylight. They and ε are means over polarisations. The film is free-standing and has that mean ε, and the sunlight is AM1.5G. The sphere is far smaller than the wavelength, and a value for a range is a mean over photon energy.", "The lowest plasmon is taken as the first energy at which ε₁ rises through zero with an ε₂ under 2, or under 5 if that zero is sharp. The strongest peak of energy loss can lie far higher. Over 8 eV ε₁ often grazes zero, so the plasmon can be many eV wide, and another zero could have counted. Its energy hasn't been tested against measurement."], "structure": {"cell": {"a": 4.63, "c": 7.446}, "sites": [["Y", "1a", 0, 0, 0], ["Rh", "1b", 0, 0, 0.5], ["In", "1c", 0.5, 0.5, 0], ["In", "4i", 0, 0.5, 0.3017]], "relaxed_in": "r²SCAN", "starting_structure": "a calculated one from the Materials Project"}, "values": {"unscreened_plasma_energy_of_free_electrons_eV": 4.89, "least_unscreened_plasma_energy_over_polarisations_eV": 4.14, "polarisation_of_plasmon_and_onset": "across c", "lowest_plasmon_eV": 12.37, "interband_onset_eV": null, "reflectance_percent": {"450 nm": 60, "550 nm": 58, "633 nm": 59, "650 nm": 60}, "permittivity_at_633_nm": {"ε1": -1.4, "ε2": 26}, "interband_ε2": {"0.5 eV": 34, "0.75 eV": 32, "1 eV": 30, "1.25 eV": 25, "1.5 eV": 26, "2 eV": 26, "3 eV": 13, "5 eV": 6.7}, "plasmonic_quality_−ε1/ε2_at_633_nm": 0.05, "colour_CIELAB": {"L*": 81, "a*": 0, "b*": -1, "C*": 1}, "sunlight_absorbed_by_an_opaque_piece_percent": 39, "daylight_through_a_10_nm_film_percent": 18, "width_of_hyperbolic_range_eV": 0.0, "absorption_of_a_small_sphere_in_water_um2_per_um3": {"400 to 700 nm": 14, "700 to 1350 nm": 4.9}, "mean_interband_ε2_from_800_to_2500_nm": 29}, "ground_state": {"method": "r²SCAN", "program": "dft", "energy_above_hull_meV_per_atom": 0, "magnetic_order": "none"}, "notes_on_the_results": {"notes": ["The free electrons' plasma energy is 4.89 eV (5.2 across c and 4.1 along c). The plasmon is given for light polarised across c, where the crystal conducts best. With the transitions between bands, the lowest plasmon lies at 12.37 eV, where that polarisation's ε₁ rises through zero and ε₂, with the free electrons' part, is 0.47.", "For light polarised across c, the ε₂ of the transitions between bands is already over 1 at 0.3 eV, the lowest energy that is looked at, so no onset is given. A clear window, in which it stays under 1 just above the plasmon, is looked for only where the plasmon lies under 5 eV.", "At 633 nm, by axis, ε is −3.9 + 22i across c and 3.6 + 35i along c. Depending on the polarisation, it reflects 59% across c and 61% along c, a contrast of 2 points.", "The absorption of a small sphere of it in water has no strong, clear peak between 0.5 and 5 eV, but rises to 79 μm² per μm³ by 5 eV. The sphere's plasmon needs ε₁ near −3.5 and a small ε₂.", "From 0.83 eV to 2.09 eV, ε₁ is negative for one polarisation and positive for another. But to count as hyperbolic it has to be larger in size than ε₂ in both, and no such range is 0.05 eV wide. Within that stretch it comes nearest at 1.88 eV, where ε is −4.1 + 23i across c and 6.4 + 36i along c."]}, "run_times": {"this_property": ["r²SCAN single point with independent-particle optics (7 atoms, 384 k-points, 56 empty bands, k·p interpolation between the k-points): 13 min on 4 vCPUs (AMD EPYC)."]}}